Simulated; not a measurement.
{"material": "amorphous SiO₂/largely crystalline HfO₂ with an oxide layer of 75% Ca and 25% Sr", "family": "dipole layers between amorphous silica and largely crystalline hafnia", "design": {"dopant": "Sr", "codopant": "Ca", "share": 75}, "added_cations_1e14_per_cm2": {"Ca": 5.44, "Sr": 1.81}, "method": "Learned potentials made this structure. NEP89 quenched the two films, and PET-MAD relaxed them, and then, with every mass set to 25 u, melted the middle of the stack at 5000 K, held it at 3200 K for 4.5 ps, cooled it to 1400 K in 9 ps and then to 100 K, and relaxed it. r²SCAN at 500 eV (PAW, Γ point, dipole correction) then relaxed it for up to 12 steps, towards 0.12 eV/Å. Atoms tagged 0 stayed where the potentials put them, and those tagged 2 moved as one body. The undoped stacks' and crystalline oxides' values were calculated beforehand in the DFT code, with the same PAW files. A threshold shift is the vacuum step of a blank, which is the same stack with a layer of HfO₂, less this stack's.", "check_against_measurements": "This method missed its check: for six elements, differences between mean shifts were 0.32 V off, where 0.25 was allowed and predicting no change gives 0.44. That supports a large change's direction, and not its size. The other quantities are unchecked. No measured shift was compared for Ca. Measured with Sr alone, in other stacks: the most negative of five caps of unknown dose (Kirsch et al., Applied Physics Letters, 2008), whose shifts were 0.25 to 0.6 V in size (Sivasubramani et al., VLSI Symposium 2007).", "limits": "There is no silicon channel, gate metal or fixed charge, and the layer was put at the interface by hand. The potentials have no explicit long-range electrostatics. PET-MAD's energies favour large dipoles more than r²SCAN's do, so it probably exaggerates differences between layers. The slab's free faces can set its gap. The melt's height is fixed by an assumed volume for each oxide, which the added thickness mostly repeats.", "note": "This is one small glass. Its step scatters from glass to glass by 0.6 to 1.2 V, depending on the layer, so only the mean of many is a prediction. A state's shares are as the DFT code divides it among the atoms, and another division would give other shares.", "zero_of_the_shifts": "The blank only adds HfO₂ to HfO₂, which should shift nothing, yet its vacuum step lies 0.26 ± 0.05 V from that of the stack with no layer, for an unknown cause. So the zero of these shifts is unsure by about that much, and those from the blank were mostly more negative than the measured ones.", "threshold_shift_of_all_cells_V": {"mean": -0.994, "standard_error": 0.088, "cells": 128, "mean_from_the_stack_with_no_layer": -0.729}, "r2SCAN": {"vacuum_step_hafnia_less_silica_eV": -0.884, "slab_gap_eV": 4.103, "highest_filled_state_shares": {"O": 0.94, "Si": 0.04, "Hf": 0.0, "Ca": 0.0, "Sr": 0.01}, "lowest_empty_state_shares": {"O": 0.54, "Si": 0.02, "Hf": 0.24, "Ca": 0.15, "Sr": 0.04}, "threshold_shift_V": -0.082, "largest_force_left_eV_per_angstrom": 0.112, "dopants": {"Ca": {"effective_coordination_number": 5.09, "oxygen_bond_angstrom": 2.328, "share_of_its_oxygens_on_Si": 0.5, "share_of_its_oxygens_on_Hf": 0.58}, "Sr": {"effective_coordination_number": 4.18, "oxygen_bond_angstrom": 2.508, "share_of_its_oxygens_on_Si": 0.56, "share_of_its_oxygens_on_Hf": 0.44}}, "Si_O_Si_bridges": 43, "oxygens_on_one_Si": 10, "O_O_bonds": 0}, "HSE06_on_that_structure": {"vacuum_step_hafnia_less_silica_eV": -0.97, "slab_gap_eV": 5.176}, "structure_from_the_learned_potentials": {"cell_angstrom": [10.5, 10.5, 29.0], "elements": "O Si Si Si O O O Si O O O O O O O Si O O Si Si O O Si O O Si O O Si O Si O Si O Si O O O Si O O O O O Si Si O O O Si O O O O Si O O Si O O O O O Si O Si O Si Si Si O O O O Hf O O O Hf Hf O Hf O Hf Hf O O Hf O O O O Hf O O O O Hf Hf O O O Hf O O Hf O O O O Hf O Hf Hf O O Hf Hf Hf O O O O O O O O O Hf O O Hf Hf Hf Hf O O O O Hf O O O O Ca Sr Ca O O O Ca O Ca Ca Ca O O O O Sr", "tags": "0001010110010101001110110111000101111000000100001001010101111010110001011212121111122222121211121222222211212221121212112122121111212212112221111111111111111111", "positions_angstrom": [[7.743, 0.365, 5.679], [9.655, 6.299, 8.298], [7.18, 1.645, 6.554], [9.106, 6.847, 11.378], [1.966, 5.513, 5.881], [2.394, 3.406, 9.757], [10.245, 7.582, 7.513], [2.534, 9.744, 10.433], [2.076, 4.541, 13.296], [6.762, 8.245, 5.485], [7.498, 1.3, 8.132], [2.43, 0.866, 10.752], [8.402, 5.485, 7.647], [6.194, 9.657, 12.37], [0.429, 5.288, 8.219], [1.148, 3.658, 14.295], [3.124, 0.401, 6.906], [3.268, 7.054, 7.643], [0.913, 8.285, 12.642], [8.602, 4.742, 13.497], [8.765, 5.366, 11.976], [9.973, 4.476, 5.928], [5.338, 5.718, 11.046], [5.526, 7.116, 11.93], [5.882, 6.712, 7.472], [3.28, 7.488, 14.258], [8.205, 8.155, 11.674], [7.38, 10.189, 10.185], [1.796, 0.036, 7.775], [5.55, 1.588, 6.355], [4.544, 6.226, 8.23], [1.272, 9.214, 11.322], [3.195, 3.532, 8.322], [9.235, 6.683, 9.782], [3.685, 4.662, 13.4], [10.109, 4.13, 14.116], [4.062, 6.053, 14.228], [1.057, 1.199, 8.67], [6.973, 10.341, 8.681], [4.412, 6.795, 5.345], [4.245, 4.676, 7.848], [9.366, 8.758, 5.493], [4.045, 2.17, 8.431], [6.543, 4.859, 10.538], [7.913, 9.271, 6.074], [8.308, 4.665, 6.25], [7.144, 5.593, 5.446], [2.264, 9.379, 8.821], [3.394, 9.444, 17.974], [2.872, 6.86, 6.066], [5.365, 10.351, 8.323], [4.491, 6.381, 9.808], [7.734, 9.245, 7.722], [3.895, 9.13, 11.086], [6.051, 6.814, 5.86], [1.469, 2.084, 14.048], [7.751, 3.126, 6.224], [7.694, 9.707, 11.727], [0.35, 9.287, 13.735], [2.206, 7.436, 13.091], [2.893, 7.847, 15.736], [1.903, 3.441, 7.31], [0.167, 2.344, 10.87], [0.908, 4.65, 6.787], [4.272, 3.574, 14.457], [4.982, 8.609, 12.205], [0.64, 10.018, 6.804], [0.274, 8.526, 6.313], [4.538, 0.976, 7.473], [1.48, 2.058, 10.014], [1.712, 7.989, 5.675], [8.607, 0.318, 12.383], [0.013, 7.103, 12.075], [2.191, 5.78, 21.834], [10.107, 2.24, 19.578], [10.164, 2.285, 21.627], [7.138, 3.99, 16.329], [2.192, 9.28, 21.836], [4.72, 2.268, 19.523], [4.508, 5.756, 19.505], [0.806, 2.234, 18.007], [10.011, 5.838, 19.497], [3.519, 0.666, 19.724], [3.657, 9.279, 23.234], [6.322, 0.536, 22.132], [7.437, 2.287, 21.834], [4.909, 5.785, 21.65], [6.322, 7.534, 22.132], [1.658, 3.84, 15.86], [4.952, 0.533, 23.606], [5.972, 5.923, 18.03], [7.767, 4.036, 23.651], [9.972, 9.233, 19.486], [5.999, 4.094, 19.986], [0.82, 4.082, 19.951], [7.434, 9.286, 21.837], [0.706, 9.45, 17.929], [3.657, 2.279, 23.234], [8.914, 2.284, 23.215], [10.206, 7.535, 23.581], [7.766, 0.537, 23.65], [10.162, 5.784, 21.627], [3.656, 5.779, 23.232], [4.909, 9.285, 21.651], [0.732, 7.502, 19.895], [2.092, 0.478, 18.23], [2.509, 7.529, 23.65], [8.871, 3.775, 19.208], [2.509, 4.029, 23.65], [4.952, 7.531, 23.607], [1.077, 0.53, 22.115], [8.758, 7.541, 19.902], [4.645, 9.281, 19.539], [1.077, 4.029, 22.112], [3.418, 5.478, 17.687], [2.509, 0.529, 23.655], [7.161, 4.158, 18.267], [8.914, 5.783, 23.214], [2.037, 4.04, 18.106], [3.401, 2.378, 17.588], [10.207, 4.031, 23.583], [8.845, 0.68, 19.312], [10.204, 0.534, 23.582], [4.952, 4.033, 23.608], [6.069, 7.615, 20.029], [4.91, 2.286, 21.651], [6.257, 2.243, 18.16], [8.012, 0.868, 16.316], [7.294, 0.38, 18.051], [6.005, 9.201, 17.869], [2.192, 2.278, 21.836], [7.34, 7.555, 18.491], [1.076, 7.53, 22.112], [8.913, 9.284, 23.214], [3.132, 2.019, 15.546], [7.436, 5.785, 21.835], [4.364, 8.626, 13.744], [4.796, 1.075, 15.294], [7.767, 7.534, 23.649], [6.322, 4.035, 22.133], [10.162, 9.284, 21.627], [3.586, 7.485, 19.651], [0.817, 0.476, 20.001], [3.462, 3.931, 19.668], [5.133, 5.18, 16.03], [8.129, 3.103, 10.839], [2.13, 7.508, 17.871], [6.052, 0.432, 19.963], [0.637, 5.585, 17.83], [8.487, 5.924, 18.006], [9.479, 5.053, 16.196], [2.129, 0.438, 16.16], [0.31, 0.761, 12.465], [6.766, 2.189, 14.926], [4.393, 9.56, 16.003], [7.753, 3.402, 13.262], [4.343, 4.77, 11.958], [8.262, 5.854, 14.569], [8.564, 9.084, 17.888], [10.167, 10.184, 15.854]]}, "structure_after_r2SCAN": {"cell_angstrom": [10.5, 10.5, 29.0], "elements": "O Si Si Si O O O Si O O O O O O O Si O O Si Si O O Si O O Si O O Si O Si O Si O Si O O O Si O O O O O Si Si O O O Si O O O O Si O O Si O O O O O Si O Si O Si Si Si O O O O Hf O O O Hf Hf O Hf O Hf Hf O O Hf O O O O Hf O O O O Hf Hf O O O Hf O O Hf O O O O Hf O Hf Hf O O Hf Hf Hf O O O O O O O O O Hf O O Hf Hf Hf Hf O O O O Hf O O O O Ca Sr Ca O O O Ca O Ca Ca Ca O O O O Sr", "tags": "0001010110010101001110110111000101111000000100001001010101111010110001011212121111122222121211121222222211212221121212112122121111212212112221111111111111111111", "positions_angstrom": [[7.743, 0.365, 5.679], [9.655, 6.299, 8.298], [7.18, 1.645, 6.554], [9.106, 6.835, 11.387], [1.966, 5.513, 5.881], [2.395, 3.402, 9.756], [10.245, 7.582, 7.513], [2.555, 9.738, 10.434], [2.124, 4.513, 13.311], [6.762, 8.245, 5.485], [7.498, 1.3, 8.132], [2.448, 0.86, 10.738], [8.402, 5.485, 7.647], [6.208, 9.643, 12.392], [0.429, 5.288, 8.219], [1.188, 3.642, 14.314], [3.124, 0.401, 6.906], [3.268, 7.054, 7.643], [0.939, 8.27, 12.665], [8.644, 4.734, 13.54], [8.781, 5.365, 12.017], [9.973, 4.476, 5.928], [5.356, 5.71, 11.046], [5.521, 7.105, 11.933], [5.882, 6.712, 7.472], [3.322, 7.418, 14.257], [8.179, 8.13, 11.647], [7.362, 10.184, 10.189], [1.796, 0.036, 7.775], [5.55, 1.588, 6.355], [4.544, 6.226, 8.23], [1.322, 9.201, 11.356], [3.195, 3.532, 8.322], [9.259, 6.657, 9.794], [3.739, 4.598, 13.393], [10.153, 4.128, 14.139], [4.131, 6.003, 14.185], [1.057, 1.199, 8.67], [6.973, 10.341, 8.681], [4.412, 6.795, 5.345], [4.245, 4.676, 7.848], [9.366, 8.758, 5.493], [4.045, 2.17, 8.431], [6.589, 4.891, 10.536], [7.913, 9.271, 6.074], [8.308, 4.665, 6.25], [7.144, 5.593, 5.446], [2.264, 9.379, 8.821], [3.323, 9.353, 18.004], [2.872, 6.86, 6.066], [5.365, 10.351, 8.323], [4.496, 6.362, 9.809], [7.734, 9.245, 7.722], [3.928, 9.139, 11.078], [6.051, 6.814, 5.86], [1.494, 2.067, 14.048], [7.751, 3.126, 6.224], [7.695, 9.687, 11.723], [0.384, 9.271, 13.764], [2.199, 7.382, 13.136], [2.98, 7.7, 15.766], [1.903, 3.441, 7.31], [0.182, 2.325, 10.887], [0.908, 4.65, 6.787], [4.288, 3.509, 14.47], [4.991, 8.601, 12.21], [0.64, 10.018, 6.804], [0.274, 8.526, 6.313], [4.538, 0.976, 7.473], [1.488, 2.05, 10.017], [1.712, 7.989, 5.675], [8.644, 0.267, 12.375], [0.003, 7.125, 12.088], [2.101, 5.679, 21.883], [10.044, 2.144, 19.625], [10.074, 2.184, 21.676], [7.048, 3.94, 16.362], [2.102, 9.18, 21.886], [4.645, 2.171, 19.567], [4.445, 5.666, 19.565], [0.746, 2.151, 18.045], [9.95, 5.753, 19.542], [3.441, 0.571, 19.766], [3.568, 9.178, 23.283], [6.232, 0.435, 22.181], [7.347, 2.187, 21.884], [4.82, 5.685, 21.699], [6.232, 7.433, 22.182], [1.684, 3.79, 15.886], [4.863, 0.432, 23.656], [5.909, 5.836, 18.089], [7.678, 3.935, 23.7], [9.905, 9.145, 19.523], [5.928, 3.998, 20.03], [0.739, 3.985, 20.003], [7.345, 9.185, 21.886], [0.635, 9.356, 17.95], [3.568, 2.178, 23.283], [8.824, 2.184, 23.264], [10.117, 7.434, 23.631], [7.676, 0.436, 23.699], [10.073, 5.683, 21.676], [3.567, 5.679, 23.281], [4.819, 9.184, 21.7], [0.662, 7.408, 19.927], [2.02, 0.38, 18.259], [2.42, 7.428, 23.699], [8.809, 3.651, 19.191], [2.42, 3.929, 23.699], [4.863, 7.43, 23.656], [0.988, 0.429, 22.164], [8.684, 7.456, 19.959], [4.567, 9.186, 19.581], [0.988, 3.928, 22.161], [3.363, 5.379, 17.753], [2.419, 0.428, 23.704], [7.085, 4.064, 18.304], [8.824, 5.682, 23.264], [1.984, 3.94, 18.179], [3.347, 2.295, 17.644], [10.118, 3.93, 23.632], [8.778, 0.594, 19.342], [10.115, 0.433, 23.632], [4.863, 3.932, 23.657], [5.991, 7.521, 20.079], [4.82, 2.185, 21.7], [6.191, 2.15, 18.21], [7.915, 0.782, 16.346], [7.221, 0.29, 18.093], [5.933, 9.108, 17.91], [2.102, 2.177, 21.885], [7.274, 7.465, 18.552], [0.987, 7.43, 22.161], [8.824, 9.183, 23.264], [3.091, 1.947, 15.595], [7.347, 5.684, 21.884], [4.353, 8.601, 13.741], [4.76, 1.013, 15.383], [7.678, 7.433, 23.698], [6.232, 3.934, 22.182], [10.073, 9.183, 21.676], [3.512, 7.392, 19.692], [0.746, 0.374, 20.039], [3.384, 3.837, 19.744], [5.024, 5.145, 16.096], [8.142, 3.114, 10.89], [2.079, 7.409, 17.893], [5.976, 0.334, 20.003], [0.586, 5.484, 17.88], [8.429, 5.835, 18.062], [9.444, 4.947, 16.265], [2.064, 0.376, 16.187], [0.341, 0.747, 12.495], [6.698, 2.164, 14.951], [4.368, 9.488, 16.059], [7.8, 3.387, 13.315], [4.391, 4.713, 11.944], [8.313, 5.84, 14.622], [8.494, 8.996, 17.939], [10.046, 10.064, 15.88]]}, "run_times": ["melt and quench of 2 cells with the learned potential PET-MAD, 64 runs (160 atoms): 1,913 to 5,039 s each on 4 vCPUs (AMD EPYC, Intel Xeon).", "r²SCAN relaxation, 128 runs (160 atoms): 140 to 830 s each on 16 vCPUs (AMD EPYC, Intel Xeon).", "HSE06 single point, 4 runs (160 atoms): 437 to 638 s each on 16 vCPUs (AMD EPYC)."]}